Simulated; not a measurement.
{"formula": "Ba2BiV3O11", "space_group": "P2_1/c", "property": "Bader charges", "method": {"name": "r²SCAN, with Bader's analysis of the density", "program": "our DFT code", "known_error": "In our tests on over 100 crystals, our DFT code's and VASP's mean charges of an element differed by 0.01 e in the median, and by about 0.3 e at most, in perchlorates, where our DFT code's match a calculation with all the electrons."}, "notes": ["Sites are numbered by element in the order of the structure's list, and are given only where an element's atoms differ by 0.05 e or more.", "A Bader charge is not an oxidation state: in a salt it's usually smaller, and in an alloy it also counts how the atoms share the space.", "Our own script averages the atoms' charges, and gives any maximum of the density on a bond between two like atoms of a non-metal or metalloid to those atoms.", "The values leave out spin–orbit coupling.", "The remaining notes are on the crystal's structure and ground state.", "A real form can lie above another if it is made at high pressure or temperature. DFT can also misrank two forms, as r²SCAN puts rutile above anatase, and hcp Co above bcc.", "With spin–orbit coupling a gap in r²SCAN is usually too narrow, so it needn't be nearer the real one than the gap without."], "caution": "The crystal's structure or ground state is in some doubt; see the notes after the results.", "values": {"mean_charges_e": {"Ba": 1.69, "Bi": 2.08, "V": 2.23, "O": -1.11}, "charges_of_unlike_sites_e": {"O1": -1.06, "O2": -1.04, "O3": -1.08, "O4": -1.06, "O5": -1.2, "O6": -1.17, "O7": -1.19, "O8": -1.12, "O9": -1.07, "O10": -1.11, "O11": -1.06}, "mean_basin_volumes_Å3": {"Ba": 24.4, "Bi": 18.1, "V": 7.5, "O": 16.0}}, "structure": {"cell": {"a": 5.706, "b": 7.755, "c": 24.716, "beta": 103.13}, "sites": [["Ba", "4e", 0.114, 0.265, 0.3662], ["Ba", "4e", 0.2259, 0.7565, 0.9737], ["Bi", "4e", 0.5073, -0.0016, 0.7455], ["V", "4e", 0.0595, 0.7664, 0.2986], ["V", "4e", 0.3169, 0.016, 0.5913], ["V", "4e", 0.3502, 0.0234, 0.0922], ["O", "4e", 0.1716, 0.5414, 0.8208], ["O", "4e", 0.0485, 0.549, 0.0556], ["O", "4e", 0.0866, 0.5612, 0.5589], ["O", "4e", 0.0712, 0.6315, 0.3513], ["O", "4e", 0.2397, 0.2888, 0.2422], ["O", "4e", 0.2416, 0.699, 0.2538], ["O", "4e", 0.3344, 0.2543, 0.0837], ["O", "4e", 0.3285, 0.557, 0.1572], ["O", "4e", 0.4757, 0.0738, 0.4379], ["O", "4e", 0.4322, 0.5537, 0.6582], ["O", "4e", 0.4484, 0.0469, 0.9422]], "relaxed_in": "r²SCAN", "starting_structure": "a measured one from the Crystallography Open Database"}, "ground_state": {"method": "r²SCAN", "program": "our DFT code", "energy_above_hull_meV_per_atom": 14, "magnetic_order": "none"}, "notes_on_the_results": {"notes": ["The remaining notes are on the crystal's structure and ground state.", "The crystal's relaxation moved far from the starting structure.", "The crystal lies 14 meV per atom above another structure of this formula, one from the Materials Project in space group P2_1/c too but with its atoms arranged differently.", "The ground state's band edges weren't searched for again with spin–orbit coupling, so its gap with that may be too wide.", "Without spin–orbit coupling, a wide gap in r²SCAN of an oxide of Bi is typically within about 10% of the measured edge of absorption."]}, "run_times": {"this_property": ["Our DFT code, r²SCAN single point with Bader charges (68 atoms, 40 k-points): 61 s on 16 vCPUs (AMD EPYC)."]}}